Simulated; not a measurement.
{"guest": "Cl", "face": "IrSi(011)", "about": "Cl in place of Ir, from the face inwards. That bears on whether it gathers at the face of a growing film of IrSi, or is buried in it. The face was cut from the crystal with a = 5.56, b = 3.29, c = 6.27 Å, with Si outermost.", "method": "Plane-wave PAW DFT in VASP 6.6.1, with its usual datasets at 450 eV. rev-vdW-DF2 made the structures, from the proposals of the learned potential PET-MAD. RPBE, BEEF-vdW and r²SCAN+rVV10 are single points on those, with all lengths scaled to each one's own lattice. The face is an ideal one, in a small cell with no other defect, and energies are electronic unless they say otherwise. The slab is Ir32Si32, 10.3 Å thick with its lowest 20 atoms held, in a cell of 0.79 nm² by 24.1 Å. Its k-mesh is 3×3 for structures and 4×4 shifted for energies, which are extrapolated from a Gaussian smearing of 0.2 eV, and have a dipole correction. The slab's runs have no spin, and each state was tested for a magnet from one start in rev-vdW-DF2. Against rev-vdW-DF2's, lengths are +0.6% in RPBE, +0.3% in BEEF-vdW, -0.5% in r²SCAN+rVV10. The guest is counted from HCl less ½ H2, in the gas, and the atom that it replaces from solid Ir, which needn't be in equilibrium with this compound.", "search": "One Ir atom was replaced in each of 3 of its planes. At each site, PET-MAD relaxed 32 starts up to 1.5 Å off the site, and DFT the lowest one or two that stayed within 2.4 Å of it and left the other atoms on theirs. Any structure in which whole planes of the film had slid was set aside, even if lower, since these values are for the unfaulted film. The guest may be lower between the atoms, on top of the face, or where a neighbour has filled the site, none of which is sought here, and nor is any barrier.", "known_errors": ["Our check against measurements, mostly quoted ones, had only lone atoms in pure metals, with no halogen and only two on a lattice site. It added the interstitials' zero-point energies. For the deepest H's energy against the enthalpy of solution in the bulk, in 14 cases (H), rev-vdW-DF2 was off by a mean 0.11 eV (24% of their mean size), and by 21% in the changes between them, which met our mark. The first figure is 42% in RPBE, 52% in BEEF-vdW and 23% in r²SCAN+rVV10. For the face's state against the deepest, beside the enthalpy of segregation, in 15 cases (C, S, Si and H), rev-vdW-DF2 was off by a mean 0.29 eV (23% of their mean size), and by 56% in the changes between them, which missed our mark. The first figure is 25% in RPBE, 25% in BEEF-vdW and 30% in r²SCAN+rVV10. Those on a lattice site were off by 0.70 eV (50%) and 0.75 eV (79%), against measurements that we had marked beforehand as weak.", "In random samples, the differences between a case's states and tops moved by a mean 0.01 eV (1% of their mean size) and at most 0.10 eV, in 174 cases, with two more k-points each way in rev-vdW-DF2. Lone atoms' formation energies then moved by a mean 0.01 eV (1% of their mean size) and at most 0.14 eV, in 171 cases. The Bader charges' grid wasn't tested.", "Our DFT code, a second code with its own datasets, differed on the energies between states and tops by a mean 0.02 eV (1% of their mean size) and at most 0.14 eV, in 122 cases, and in r²SCAN+rVV10 by a mean 0.02 eV (1% of their mean size) and at most 0.15 eV, in 122 cases. It didn't repeat the formation energies.", "On lattice sites, a larger slab moved those differences in rev-vdW-DF2 by a mean 0.11 eV (13% of their mean size) and at most 0.53 eV, in 18 cases, and the formation energies by a mean 0.09 eV (5% of their mean size) and at most 0.59 eV, in 20 cases.", "Between the atoms, a larger slab moved those differences in rev-vdW-DF2 by a mean 0.08 eV (4% of their mean size) and at most 0.37 eV, in 9 cases, and the formation energies by a mean 0.05 eV (4% of their mean size) and at most 0.20 eV, in 9 cases.", "With three times the starts, on the same potential, 1 of 119 states and 1 of 15 tops were new or over 0.05 eV lower."], "sites": [{"site_under_the_outermost_atoms_Å": 0.6, "outcome": "No minimum was found with the guest on that site. DFT's starts ended 2 with the guest over 2.4 Å from the site."}, {"site_under_the_outermost_atoms_Å": 0.8, "outcome": "No minimum was found with the guest on that site. DFT's starts ended 2 with the guest over 2.4 Å from the site."}, {"site_under_the_outermost_atoms_Å": 3.5, "the_guest_lies": "beside or over the vacancy, rather than in it", "formation_energy_eV": {"rev-vdW-DF2": 3.37, "RPBE": 4.11, "BEEF-vdW": 3.94, "r²SCAN+rVV10": 3.92, "range": "0.74 eV, 19% of their mean size", "signs": "agree"}, "in_rev-vdW-DF2": {"move_off_the_site_Å": 0.91, "height_over_the_clean_face's_outermost_atoms_Å": -3.62, "nearest_neighbours_Å": {"Ir": [2.3], "Si": [2.32, 2.52, 2.56, 2.73, 2.77]}, "bader_charge_e": -0.68, "largest_move_of_a_film_atom_Å": 0.75, "it_and_its_neighbours_Å": "Cl 0.00 0.00 -3.62; Ir -1.49 -1.76 -3.55; Si 1.09 -1.76 -4.65; Si 0.82 1.36 -5.57; Si 2.23 0.37 -2.41; Si -2.56 0.28 -4.51; Si -1.14 -0.83 -1.24"}}], "doubts": ["Some of these results are doubtful; see the notes after them."], "notes_on_the_results": {"doubts": ["The state at 3.5 Å has a whole plane of the film shifted sideways by 0.3 Å, so its energy may depend on the slab's size."]}, "run_times": ["rev-vdW-DF2 single points on a crystal at several volumes in VASP, 2 runs (1 to 8 atoms): 359 to 931 s each on 16 vCPUs (AMD EPYC).", "RPBE single points on a crystal at several volumes in VASP, 2 runs (1 to 8 atoms): 35 to 225 s each on 16 vCPUs (AMD EPYC).", "BEEF-vdW single points on a crystal at several volumes in VASP, 2 runs (1 to 8 atoms): 226 to 875 s each on 16 vCPUs (AMD EPYC, Intel Xeon).", "r²SCAN+rVV10 single points on a crystal at several volumes in VASP, 2 runs (1 to 8 atoms): 80 to 589 s each on 16 vCPUs (AMD EPYC).", "a search with the learned potential PET-MAD, 4 runs (64 atoms): 73 to 106 s each on 16 vCPUs (AMD EPYC, Intel Xeon).", "rev-vdW-DF2 relaxation of a slab in VASP, with the learned potential PET-MAD choosing the steps, 8 runs (64 atoms): 798 to 2,421 s each on 16 vCPUs (AMD EPYC).", "rev-vdW-DF2 single point on a slab in VASP, with Bader's charges by critic2, 2 runs (64 atoms): 410 to 665 s each on 16 vCPUs (AMD EPYC).", "RPBE, BEEF-vdW and r²SCAN+rVV10 single points on a slab in VASP, 2 runs (64 atoms): 1,729 to 3,409 s each on 16 vCPUs (AMD EPYC).", "rev-vdW-DF2 test for spin in VASP, 2 runs (64 atoms): 900 to 1,241 s each on 16 vCPUs (AMD EPYC).", "rev-vdW-DF2 relaxation of a molecule, and its single points in four functionals, in VASP, 2 runs (2 atoms): 132 to 182 s each on 16 vCPUs (AMD EPYC)."]}